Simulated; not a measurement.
{"formula": "BaV2(P2O7)2", "space_group": "C2/c", "property": "dielectric response", "method": {"name": "r²SCAN+U (U = 1 eV on V) finite displacements for the vibrations and the Born charges, by forces and Berry phases, and HSE06 perturbation theory for the electronic permittivity, at 0 K, in its magnetic order and averaged over that order's domains", "program": "dft", "known_error": "In our tests of this method on magnetic insulators in which HSE06 gave a value, most of them with a U, the electronic permittivity was typically 5% from the measured one (12 crystals, whose mean errors reached 10%), and the static one typically 7% (15, many measured at room temperature, whose mean errors reached 21%)."}, "notes": ["Perturbation theory here doesn't take r²SCAN with spin, so the electronic permittivity is HSE06's, on the same structure.", "The indices and the reflectance, at normal incidence, hold well below the gap and above the vibrations, and the polarisability is by Clausius and Mossotti's relation. A single permittivity is a mean over directions, and the single index and the reflectance follow from the mean electronic permittivity. The principal indices are listed lowest first, and the birefringence is their spread.", "Tensors have x along a and y in the plane of a and b, and a Born tensor is that of the atom at its site's listed position, with a row for each direction of the field. An element's sites are numbered in the structure's order.", "The listed frequencies are harmonic, at Γ and transverse, with each degenerate set given once. Stability away from Γ wasn't calculated.", "The remaining notes are on the crystal's structure and ground state.", "A real form can lie above another if it is made at high pressure or temperature. DFT can also misrank two forms, as r²SCAN puts rutile above anatase, and hcp Co above bcc.", "In our tests on oxides, the gap in r²SCAN with a U missed measured ones by 0.5 eV on average, and was about as often too wide as too narrow.", "r²SCAN+U can choose the wrong magnetic order, or give one to a crystal that really has none."], "caution": "The crystal's structure or ground state is in some doubt; see the notes after the results.", "structure": {"cell": {"a": 10.663, "b": 10.467, "c": 9.731, "beta": 102.7}, "sites": [["Ba", "4c", 0.25, 0.25, 0], ["V", "4a", 0, 0, 0], ["V", "4e", 0, 0.4512, 0.25], ["P", "8f", 0.0603, 0.3107, 0.5568], ["P", "8f", 0.2192, 0.0436, 0.2999], ["O", "8f", 0.0232, 0.1741, 0.5819], ["O", "8f", 0.0328, 0.4006, 0.8915], ["O", "8f", 0.0669, 0.3342, 0.4054], ["O", "8f", 0.1294, 0.0831, 0.164], ["O", "8f", 0.153, 0.0085, 0.4175], ["O", "8f", 0.1828, 0.4407, 0.2098], ["O", "8f", 0.1999, 0.3264, 0.6561]], "relaxed_in": "r²SCAN+U (U = 1 eV on V)", "starting_structure": "a measured one from the Crystallography Open Database"}, "values": {"static_permittivity": 9.12, "electronic_permittivity": 2.95, "ionic_permittivity": 6.18, "refractive_index": 1.72, "principal_refractive_indices": [1.705, 1.708, 1.736], "birefringence": 0.031, "reflectance_below_the_gap": 0.07, "electronic_polarisability_Å3_per_formula_unit": 24.9, "static_permittivity_tensor": [[7.81, 0, -1.12], [0, 8.51, 0], [-1.12, 0, 11.0]], "electronic_permittivity_tensor": [[2.96, 0, -0.05], [0, 2.92, 0], [-0.05, 0, 2.96]], "born_charges_e": [{"site": "Ba", "mean": 2.74, "tensor": [[2.87, -0.03, 0.11], [-0.01, 2.93, -0.09], [-0.07, -0.1, 2.43]]}, {"site": "V1", "mean": 4.0, "tensor": [[4.37, 0.04, -0.24], [0.01, 4.27, -0.64], [-0.49, 0.21, 3.35]]}, {"site": "V2", "mean": 3.71, "tensor": [[3.26, 0, -0.55], [0, 3.39, 0], [-0.13, 0, 4.49]]}, {"site": "P1", "mean": 3.94, "tensor": [[3.51, 0.06, 0.21], [0.59, 4.21, -0.38], [-0.31, 0.46, 4.11]]}, {"site": "P2", "mean": 3.85, "tensor": [[4.32, 0.15, -0.32], [0.14, 3.13, -0.22], [0.2, -0.08, 4.1]]}, {"site": "O1", "mean": -1.99, "tensor": [[-1.33, -0.37, -0.03], [-0.38, -3.47, -0.14], [0.06, -0.27, -1.17]]}, {"site": "O2", "mean": -1.83, "tensor": [[-1.68, -0.33, 0.19], [-0.28, -2.04, 0.65], [0.36, 0.93, -1.78]]}, {"site": "O3", "mean": -1.86, "tensor": [[-0.99, -0.01, 0.11], [-0.08, -1.59, 1.02], [0.21, 0.77, -3.0]]}, {"site": "O4", "mean": -1.79, "tensor": [[-1.58, -0.12, -0.66], [-0.16, -1.18, 0.16], [-0.74, 0.2, -2.61]]}, {"site": "O5", "mean": -1.98, "tensor": [[-2.77, -0.23, 1.32], [-0.27, -1.24, 0.33], [1.04, 0.33, -1.94]]}, {"site": "O6", "mean": -1.72, "tensor": [[-2.57, -0.45, 0.3], [-0.35, -1.42, -0.08], [0.3, -0.02, -1.18]]}, {"site": "O7", "mean": -1.85, "tensor": [[-2.17, -0.74, -0.78], [-0.74, -1.7, -0.37], [-0.78, -0.49, -1.67]]}], "infrared_active_frequencies_cm-1": [42, 53, 81, 83, 89, 110, 111, 119, 137, 140, 148, 163, 169, 180, 208, 212, 215, 226, 243, 244, 254, 257, 266, 283, 290, 295, 317, 320, 328, 345, 363, 370, 378, 393, 410, 421, 428, 434, 491, 510, 512, 525, 533, 542, 582, 584, 593, 602, 625, 627, 750, 760, 936, 938, 1022, 1026, 1053, 1063, 1071, 1073, 1094, 1097, 1099, 1135, 1140, 1209], "permittivity_that_each_adds": [1.43, 0.22, 0.07, 0.01, 0.53, 0.15, 0.06, 0.2, 0.01, 0.05, 0.04, 0.04, 0.0, 0.01, 0.04, 0.0, 0.11, 0.07, 0.02, 0.0, 0.04, 0.0, 0.0, 0.02, 0.03, 0.08, 0.4, 0.37, 0.46, 0.0, 0.18, 0.01, 0.06, 0.1, 0.01, 0.03, 0.01, 0.07, 0.07, 0.03, 0.07, 0.01, 0.11, 0.03, 0.02, 0.02, 0.0, 0.06, 0.02, 0.0, 0.03, 0.0, 0.15, 0.03, 0.02, 0.04, 0.06, 0.04, 0.01, 0.08, 0.11, 0.08, 0.02, 0.08, 0.01, 0.0], "other_optical_frequencies_cm-1": [89, 100, 104, 115, 136, 141, 142, 151, 179, 180, 199, 206, 217, 220, 236, 250, 279, 285, 305, 309, 314, 349, 353, 386, 399, 401, 403, 416, 422, 487, 499, 500, 512, 530, 535, 568, 581, 593, 607, 608, 623, 751, 768, 935, 936, 1020, 1020, 1060, 1062, 1072, 1078, 1091, 1109, 1114, 1116, 1220, 1243], "highest_polar_longitudinal_frequency_cm-1": 1242}, "ground_state": {"method": "r²SCAN+U", "program": "dft", "energy_above_hull_meV_per_atom": 6, "magnetic_order": "ferrimagnetic"}, "notes_on_the_results": {"notes": ["Of the 6.18 that the ions add to the mean permittivity, 1.43 comes from the vibration at 42 cm⁻¹ (kinetic energy 76% Ba and 12% O) and 0.53 from that at 89 cm⁻¹ (75% Ba and 13% O). The polar vibrations' mean frequency, weighted by what each adds and taken over inverse squares, is 78 cm⁻¹.", "The lowest optical vibration's kinetic energy is 76% Ba and 12% O, and the highest one's 62% O and 38% P.", "The structure's symmetry forbids piezoelectricity.", "A comparison in PBEsol, with a U of 2.4 eV on V, on the crystal relaxed again, gave no result. One of its runs stopped before its end. That relaxation, and any run in PBEsol with phonons or Berry phases, count in this record's times, but not in its values.", "The remaining notes are on the crystal's structure and ground state.", "The crystal lies 6 meV per atom above another structure of this formula, one from the Materials Project in space group P-1."]}, "run_times": {"this_property": ["r²SCAN+U finite-difference Γ-point phonons with their ground state (42 atoms, 32 k-points, spin-polarised): 92 min on 16 vCPUs (Intel Xeon).", "r²SCAN+U single point with Berry-phase polarisation, 127 runs (42 atoms, 48 k-points, spin-polarised): 49 s to 3.7 min each on 16 vCPUs, summing to 4.4 h.", "HSE06 single point (42 atoms, 12 k-points, spin-polarised): 19 min on 16 vCPUs (AMD EPYC).", "HSE06 DFPT permittivity and Born charges with their ground state (42 atoms, 12 k-points, further k-points of its own for the field's response, spin-polarised): 38 min on 32 vCPUs (Intel Xeon).", "PBEsol+U single point, 3 runs (42 atoms, spin-polarised): from 33 s (18 k-points) to 63 s (75 k-points) on 16 vCPUs (Intel Xeon), summing to 2.2 min.", "PBEsol+U search for the lowest filling of the orbitals (42 atoms, 9 k-points, spin-polarised, light settings): 6.5 min on 4 vCPUs (Intel Xeon).", "PBEsol+U relaxation (42 atoms, 18 k-points, spin-polarised, 9 steps): 73 s on 16 vCPUs (Intel Xeon).", "PBEsol+U single point with band energies, 2 runs (42 atoms, 75 k-points, spin-polarised): 33 s (bands at 7 k-points) and 1.7 min (bands at 107 k-points) on 16 vCPUs.", "PBEsol+U DFPT Γ-point phonons, permittivity and Born charges with their ground state, unfinished (42 atoms, 54 k-points, spin-polarised): 10 h on 16 vCPUs (Intel Xeon).", "Together these used 283 vCPU-hours."]}}